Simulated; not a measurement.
{"formula": "Nb4Co5Bi5", "space_group": "I-4", "property": "spin–orbit splittings at the band edges", "method": {"name": "r²SCAN with spin–orbit coupling", "program": "dft", "known_error": "In our tests on 11 semiconductors with no atom heavier than tellurium, r²SCAN's split-off energies were typically 5% under the measured ones (in Carrier and Wei, arXiv:cond-mat/0403409), while its gaps are usually too narrow, and its spin splittings have had only one test against measurement (Sakano et al., arXiv:1205.3005)."}, "notes": ["The bands, and so the gap, were made self-consistent with spin–orbit coupling, with no atom moved.", "Coordinates of k are in the reciprocal axes of the conventional cell.", "The remaining notes are on the crystal's structure and ground state.", "r²SCAN puts the magnetic metals Cr, Fe and Co too low in energy beside many of their compounds, so one that has been made can seem unstable, most of all where that element is among its competing phases."], "caution": "The crystal's structure or ground state is in some doubt; see the notes after the results.", "structure": {"cell": {"a": 9.466, "c": 6.047}, "sites": [["Nb", "8g", 0.0947, 0.198, 0.2582], ["Co", "2a", 0, 0, 0], ["Co", "8g", 0.1074, 0.7162, 0.4715], ["Bi", "2c", 0, 0.5, 0.25], ["Bi", "8g", 0.0888, 0.2226, 0.7603]], "relaxed_in": "r²SCAN", "starting_structure": "a calculated one from the Open Quantum Materials Database"}, "values": {"r²SCAN_gap_without_the_coupling_eV": 1.06, "r²SCAN_gap_with_the_coupling_eV": 1.02, "valence_top_at": "near k = (0.54, 0.1, 0.48)", "conduction_bottom_at": "near k = (0.98, 0.02, 0)", "valence_spin_splitting_meV": 22, "valence_spin_splitting_coefficient_α_eV_Å": 0.18, "conduction_spin_splitting_meV": 6, "conduction_spin_splitting_coefficient_α_eV_Å": 0.16}, "ground_state": {"method": "r²SCAN", "program": "dft", "energy_above_hull_meV_per_atom": 67, "magnetic_order": "none"}, "notes_on_the_results": {"notes": ["Without the coupling, neither edge is a threefold level that lies clear of the other bands, so no split-off energy is given.", "Spins at the valence edge: the band's two branches lie 22 meV apart. The edge lies 0.078 Å⁻¹ from the zone-boundary point k = (0.5, 0, 0.5), where time reversal makes them meet, and 7.6 meV higher than the band there. Near that point they part by 2αk, with a linear coefficient α of 0.18 eV Å roughly along [1 2 −3] and 0.09 across it. The spins mix Rashba's pattern with a radial one. Their component along any one axis makes up at most 82% of their squared length, with each direction of k weighted by its splitting squared. The points that are equivalent to it, or nearly, have other axes, and over them all the share is 47%. Rashba's pattern makes up 32% of the spins' squared length, with the same weights.", "Spins at the conduction edge: the band's two branches lie 6.0 meV apart. The edge lies 0.020 Å⁻¹ from the zone-boundary point k = (1, 0, 0), where time reversal makes them meet, and 1.8 meV lower than the band there. Near that point they part by 2αk, with a linear coefficient α of 0.16 eV Å across [0 0 1] and next to nothing along it. The spins turn the opposite way to k as k goes round the point, in Dresselhaus's pattern. Their component along any one axis makes up at most 50% of their squared length, with each direction of k weighted by its splitting squared. Rashba's pattern makes up 0% of the spins' squared length, with the same weights.", "The remaining notes are on the crystal's structure and ground state.", "Spin–orbit coupling narrows the gap in r²SCAN little, if at all. In our tests on such compounds of Pb, Bi or Po, that gap was typically 20 to 30% narrower than HSE06's, which may itself be too wide."]}, "run_times": {"this_property": ["r²SCAN+SOC single point with band energies (14 atoms, 32 k-points, with a search for the band edges over many further k-points): 51 s on 16 vCPUs (AMD EPYC)."]}}